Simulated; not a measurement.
{"formula": "RbY2CuS4", "space_group": "Cmcm", "property": "infrared spectrum", "method": {"name": "r²SCAN, from the harmonic vibrations at Γ and the Born charges", "program": "dft", "known_error": "In our tests of r²SCAN on 200 measured infrared and Raman lines of 41 crystals, half of the frequencies were within 1.6% and nine in ten within 7%, soft ones worst, but no intensity was compared with a measurement."}, "notes": ["By symmetry, the optical modes are 7Ag + 5B1g + 2B2g + 7B3g, seen in Raman spectra alone; 8B1u + 8B2u + 5B3u, seen in infrared spectra alone; and 3Au, seen in neither.", "Only a few kinds of bond are examined in naming a mode's motion, so it may also stretch others.", "The lines are at their harmonic, transverse frequencies. Stability away from Γ wasn't calculated. Intensities are areas, averaged over directions and for a mole of the formula as it's written. A relative one has the largest as 100, and is null where symmetry forbids the line. Brackets give the direction of the field that is absorbed. Only the main shares of the kinetic energy are given.", "The remaining notes are on the crystal's structure and ground state.", "r²SCAN puts Cu's and Ag's filled d levels too high, so such a compound's gap is typically 0.6 to 1.1 eV too narrow, and can close."], "caution": "Some of these results are doubtful; see the notes after them.", "structure": {"cell": {"a": 3.975, "b": 13.706, "c": 13.747}, "sites": [["Rb", "4c", 0, 0.107, 0.25], ["Y", "8f", 0, 0.3656, 0.0618], ["Cu", "4c", 0, 0.8343, 0.25], ["S", "4a", 0, 0, 0], ["S", "4c", 0, 0.424, 0.25], ["S", "8f", 0, 0.2601, 0.6092]], "relaxed_in": "r²SCAN", "starting_structure": "a calculated one from the Materials Cloud three-dimensional crystals database, as copied in the data set Massive Atomic Diversity"}, "values": {"infrared_active_lines": 21, "strongest_line_cm-1": 243, "its_intensity_km_per_mol": 866, "total_intensity_km_per_mol": 3326, "highest_polar_longitudinal_frequency_cm-1": 338, "lines": [{"frequency_cm-1": 47, "symmetry": "B1u (∥ c)", "relative_intensity": 1, "raman_active": false, "kinetic_energy": "Y 46%, S 30%, Rb 21%"}, {"frequency_cm-1": 60, "symmetry": "Au", "relative_intensity": null, "raman_active": false, "kinetic_energy": "Y 72%, S 28%"}, {"frequency_cm-1": 61, "symmetry": "B1g", "relative_intensity": null, "raman_active": true, "kinetic_energy": "Rb 40%, Cu 37%"}, {"frequency_cm-1": 72, "symmetry": "Ag", "relative_intensity": null, "raman_active": true, "kinetic_energy": "Rb 52%, Cu 30%"}, {"frequency_cm-1": 74, "symmetry": "B3g", "relative_intensity": null, "raman_active": true, "kinetic_energy": "Rb 96%"}, {"frequency_cm-1": 83, "symmetry": "B3u (∥ a)", "relative_intensity": 0, "raman_active": false, "kinetic_energy": "Cu 47%, Y 28%"}, {"frequency_cm-1": 90, "symmetry": "B1u (∥ c)", "relative_intensity": 2, "raman_active": false, "kinetic_energy": "Rb 58%, Y 27%"}, {"frequency_cm-1": 91, "symmetry": "B1g", "relative_intensity": null, "raman_active": true, "kinetic_energy": "Cu 47%, Rb 23%, Y 22%"}, {"frequency_cm-1": 95, "symmetry": "B3u (∥ a)", "relative_intensity": 0, "raman_active": false, "kinetic_energy": "Rb 69%, Cu 25%"}, {"frequency_cm-1": 97, "symmetry": "B2g", "relative_intensity": null, "raman_active": true, "kinetic_energy": "Y 89%"}, {"frequency_cm-1": 98, "symmetry": "B2u (∥ b)", "relative_intensity": 0, "raman_active": false, "kinetic_energy": "Cu 35%, Y 32%, S 18%"}, {"frequency_cm-1": 101, "symmetry": "B1g", "relative_intensity": null, "raman_active": true, "kinetic_energy": "Y 58%, Rb 35%"}, {"frequency_cm-1": 110, "symmetry": "B2u (∥ b)", "relative_intensity": 2, "raman_active": false, "kinetic_energy": "S 38%, Rb 32%, Y 22%"}, {"frequency_cm-1": 112, "symmetry": "B3g", "relative_intensity": null, "raman_active": true, "kinetic_energy": "Y 68%, Cu 19%"}, {"frequency_cm-1": 114, "symmetry": "Ag", "relative_intensity": null, "raman_active": true, "kinetic_energy": "Cu 55%, Rb 33%"}, {"frequency_cm-1": 118, "symmetry": "B3g", "relative_intensity": null, "raman_active": true, "kinetic_energy": "Cu 74%, Y 18%"}, {"frequency_cm-1": 122, "symmetry": "B2u (∥ b)", "relative_intensity": 1, "raman_active": false, "kinetic_energy": "S 35%, Rb 34%, Cu 20%"}, {"frequency_cm-1": 126, "symmetry": "B1u (∥ c)", "relative_intensity": 0, "raman_active": false, "kinetic_energy": "Cu 54%, S 38%"}, {"frequency_cm-1": 139, "symmetry": "B1u (∥ c)", "relative_intensity": 12, "raman_active": false, "kinetic_energy": "S 50%, Y 34%"}, {"frequency_cm-1": 153, "symmetry": "B2u (∥ b)", "relative_intensity": 5, "raman_active": false, "kinetic_energy": "S 47%, Y 42%"}, {"frequency_cm-1": 154, "symmetry": "Ag", "relative_intensity": null, "raman_active": true, "kinetic_energy": "Y 85%"}, {"frequency_cm-1": 161, "symmetry": "B3g", "relative_intensity": null, "raman_active": true, "kinetic_energy": "Y 67%, S 32%"}, {"frequency_cm-1": 165, "symmetry": "Ag", "relative_intensity": null, "raman_active": true, "kinetic_energy": "Y 65%, S 25%"}, {"frequency_cm-1": 185, "symmetry": "Au", "relative_intensity": null, "raman_active": false, "kinetic_energy": "S 83%, Y 17%"}, {"frequency_cm-1": 186, "symmetry": "B3u (∥ a)", "relative_intensity": 94, "raman_active": false, "kinetic_energy": "S 81%, Y 18%"}, {"frequency_cm-1": 223, "symmetry": "B3u (∥ a)", "relative_intensity": 40, "raman_active": false, "kinetic_energy": "S 87%"}, {"frequency_cm-1": 224, "symmetry": "Au", "relative_intensity": null, "raman_active": false, "kinetic_energy": "S 89%"}, {"frequency_cm-1": 225, "symmetry": "B2u (∥ b)", "relative_intensity": 91, "raman_active": false, "kinetic_energy": "S 72%, Y 19%"}, {"frequency_cm-1": 227, "symmetry": "B1u (∥ c)", "relative_intensity": 23, "raman_active": false, "kinetic_energy": "S 70%, Y 30%"}, {"frequency_cm-1": 230, "symmetry": "B1g", "relative_intensity": null, "raman_active": true, "kinetic_energy": "S 85%"}, {"frequency_cm-1": 233, "symmetry": "B2g", "relative_intensity": null, "raman_active": true, "kinetic_energy": "S 89%"}, {"frequency_cm-1": 243, "symmetry": "B1u (∥ c)", "relative_intensity": 100, "raman_active": false, "kinetic_energy": "S 77%, Y 16%"}, {"frequency_cm-1": 247, "symmetry": "Ag", "relative_intensity": null, "raman_active": true, "kinetic_energy": "S 78%", "motion": "stretches Cu–S"}, {"frequency_cm-1": 252, "symmetry": "B1u (∥ c)", "relative_intensity": 0, "raman_active": false, "kinetic_energy": "S 99%"}, {"frequency_cm-1": 255, "symmetry": "B3g", "relative_intensity": null, "raman_active": true, "kinetic_energy": "S 67%, Y 31%"}, {"frequency_cm-1": 260, "symmetry": "B3u (∥ a)", "relative_intensity": 2, "raman_active": false, "kinetic_energy": "S 87%", "motion": "stretches Cu–S"}, {"frequency_cm-1": 261, "symmetry": "B2u (∥ b)", "relative_intensity": 2, "raman_active": false, "kinetic_energy": "S 90%"}, {"frequency_cm-1": 262, "symmetry": "B1g", "relative_intensity": null, "raman_active": true, "kinetic_energy": "S 87%", "motion": "stretches Cu–S"}, {"frequency_cm-1": 268, "symmetry": "Ag", "relative_intensity": null, "raman_active": true, "kinetic_energy": "S 74%, Y 26%"}, {"frequency_cm-1": 276, "symmetry": "B2u (∥ b)", "relative_intensity": 2, "raman_active": false, "kinetic_energy": "S 84%, Y 15%"}, {"frequency_cm-1": 301, "symmetry": "B3g", "relative_intensity": null, "raman_active": true, "kinetic_energy": "S 94%", "motion": "stretches Cu–S"}, {"frequency_cm-1": 310, "symmetry": "B3g", "relative_intensity": null, "raman_active": true, "kinetic_energy": "S 87%"}, {"frequency_cm-1": 315, "symmetry": "Ag", "relative_intensity": null, "raman_active": true, "kinetic_energy": "S 98%", "motion": "stretches Cu–S"}, {"frequency_cm-1": 323, "symmetry": "B1u (∥ c)", "relative_intensity": 0, "raman_active": false, "kinetic_energy": "S 97%"}, {"frequency_cm-1": 333, "symmetry": "B2u (∥ b)", "relative_intensity": 2, "raman_active": false, "kinetic_energy": "S 87%", "motion": "stretches Cu–S"}]}, "ground_state": {"method": "r²SCAN", "program": "dft", "energy_above_hull_meV_per_atom": 0, "magnetic_order": "none"}, "notes_on_the_results": {"notes": ["The second strongest line, at 186 cm⁻¹, is 94% as strong as the strongest, so a small error could make them change places.", "The Born charges, as means over directions and each element's atoms, are 1.24 for Rb, 3.93 for Y, 0.34 for Cu and −2.36 for S. A line's dipole needn't follow from the mean Born charges, since their principal values run from −3.45 to −1.29 for S."]}, "run_times": {"this_property": ["r²SCAN DFPT Γ-point phonons, permittivity and Born charges with their ground state (16 atoms, 80 k-points, further k-points of its own for the field's response): 2.2 min on 16 vCPUs (Intel Xeon)."]}}